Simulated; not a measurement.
{"film": "amorphous In–Ga oxide (In:Ga = 1:5)", "defect": "one added H", "method": "Plane-wave PAW DFT in VASP 6.6.1, with the potentials In_d, Ga_d_GW, Zn, O and H, at 450 eV, in a periodic amorphous cell of about 72 metal atoms, made self-consistent at the one k-point (¼, ¼, ¼). Each run begins with a rough one in PBEsol, which in a charged cell gives a BRMIX warning, as it starts from neutral atoms. Every run is a single point at a structure that r²SCAN relaxed in our DFT code, in a cell that a learned potential had quenched. A defect's structure is a minimum from a search about one site. It needn't be the lowest there, nor its charge the stable one. The cell has one defect for about 100 O, and a uniform background cancels any charge. Its O are matched to the perfect film's by the least movement, which also names any vacant site, and a distance from the defect is from the nearest of that site and its H. r²SCAN and LAK are meta-GGAs, and HSE06 is a screened hybrid. A quadrupole coupling, as NMR sees it, is C_Q = eQV_zz/h, where V_zz is the largest principal value in size of the electric field gradient at the nucleus, with the atoms at rest and no spin. η is that tensor's asymmetry, from 0 to 1, and near 1 the sign of C_Q means little. Q is 2.85783 for ²H, −25.58 for ¹⁷O, 772 for ¹¹⁵In, 107 for ⁷¹Ga and 122 for ⁶⁷Zn, in mb (Pyykkö, Mol. Phys. 116, 1328, 2018), the last good to 8%. The cores are frozen, so their polarisation is left out. The atoms described are any H, any hydroxyl's O, the nearest metal to any H on metal and, where electrons are trapped, the nearby metal or pair of metals whose spheres gain most s electrons in r²SCAN. Beside an H, those must also match the metals that hold the electrons in our DFT code. If that leaves no O or no metal, the most changed one is added, which is that within 4 Å whose 1s level the defect moves most, up or down. In, Ga and Zn count as bonded to O within 2.65, 2.35 and 2.5 Å, and to H within 2.45, 2.2 and 2.25, and H to O within 1.3.", "film's_making": "The film is modelled by 8 cubic, periodic and stoichiometric cells of 180 atoms, with no surface and no hydrogen of their own. A learned potential cooled each from a melt, at 10 K/ps from 1,900 to 700 K, at no pressure. r²SCAN relaxed the cells to zero pressure, though a cube keeps a shear stress of about 1 GPa, and aged them: it put a vacancy (neutral, and +2) or a proton at each O, or a hydride beside each metal atom, relaxed, undid that and relaxed again, and kept any form that was over 0.04 eV lower with no O–O or metal–metal bond. A wider search can still find lower ones. A sputtered or ALD film isn't made so, and its structure may differ.", "known_errors": "Against PySCF's r²SCAN with all electrons in 11 small molecules, the gradients at In, Ga and Zn were on average 10 to 12% too small with the usual potentials, and 2 to 4% with semicore ones, which free the next s and p shells. With either they were about 4% too small at O, and 3% too large at H. In four cells of amorphous InGaZnO₄, semicore potentials raised In's by 10%, Ga's by 9% and Zn's by 4%. No value here is corrected for that. In five defects' cells with the usual potentials, a cutoff of 600 eV or four k-points moved an element's in r²SCAN by under 1% on average. No larger cell was tried, and no second code has repeated a film.", "lab_check": "Against seven measured couplings of Zn, Ga and O in crystalline oxides and hydroxides, r²SCAN's median miss was 20%, which misses our bar of 15%, LAK's 20% and HSE06's 18%. r²SCAN's were 20 to 26% too small at three Ga, 43% at the one Zn, and up to 17% too large at three O. With semicore potentials, which we tried afterwards, its median miss was 18%. We found none at In or H, or in a film.", "series": "Quadrupole couplings: added H atoms in amorphous In–Ga oxide (In:Ga = 1:5)", "cell": {"name": "cell 8, site 99", "atoms_with_no_defect": "In12 Ga60 O108", "side_Å": 12.98, "film's_density_g/cm³": 5.5}, "charge": "−1", "hydrogen_is": "H on metal", "atoms_within_4_Å_of_the_defect_or_described_below,_by_their_numbers_in_this_cell,_xyz_in_Å": "H 180: 0.00 0.00 0.00; Ga 58: -0.47 -1.42 -0.31; In 10: 1.47 0.77 1.43; O 137: 2.29 0.65 -0.48; O 121: -1.81 0.46 1.89; O 141: 0.88 -0.98 2.34; O 179: -1.22 -1.36 -1.97; O 98: 0.81 2.57 0.33; Ga 68: 1.21 2.00 -1.40; O 177: -1.65 -2.04 1.00; O 99: -2.63 0.89 -0.80; O 152: -0.03 1.06 -2.73; O 159: 0.72 -2.86 -0.37; Ga 26: -1.89 0.38 -2.44; Ga 38: -1.11 -1.13 2.73; Ga 41: -3.37 0.41 0.85; Ga 50: 3.31 -0.91 -0.97; O 87: 3.17 -1.62 0.80; In 11: 1.62 -2.95 1.51; O 167: 2.34 -1.01 -2.68; O 94: 0.66 2.23 2.89", "about_this_form": ["This form came from a search for H on metal, which usually isn't the lowest at this charge: in r²SCAN a hydroxyl beside a metal–metal bond is often lower."], "nuclei": [{"nucleus": "²H of atom 180", "is": "an H on metal", "neighbours_(and_how_many_O_each_metal_has)": "Ga at 1.53 Å (3 O), In at 2.19 Å (5 O); nearest O at 2.43 and 2.66 Å", "C_Q_MHz": {"r²SCAN": 0.093, "LAK": 0.097, "HSE06": 0.093}, "η": {"r²SCAN": 0.18, "LAK": 0.18, "HSE06": 0.18}}, {"nucleus": "¹⁷O of atom 137", "is": "the most changed O within 4 Å", "neighbours_(and_how_many_O_each_metal_has)": "Ga at 1.93 Å (5 O), Ga at 1.95 Å (5 O), In at 2.08 Å (5 O), Ga at 2.29 Å (5 O)", "from_the_defect_Å": 2.43, "in_the_perfect_film": "Ga at 1.84 Å (4 O), Ga at 1.92 Å (5 O), In at 2.12 Å (5 O)", "moved_from_there_Å": 1.68, "in_the_perfect_film_in_r²SCAN": {"C_Q_MHz": 5.0, "η": 0.88}, "C_Q_MHz": {"r²SCAN": 2.91, "LAK": 2.74, "HSE06": 3.03}, "η": {"r²SCAN": 0.73, "LAK": 0.78, "HSE06": 0.68}}, {"nucleus": "⁷¹Ga of atom 58", "is": "the nearest metal to an H on metal", "neighbours": "O at 1.82, 1.87 and 1.87 Å; H at 1.53 Å; nearest metal Ga at 3.13 Å", "from_the_defect_Å": 1.53, "in_the_perfect_film": "O at 1.81, 1.84, 1.86 and 1.89 Å; nearest metal In at 3.15 Å", "moved_from_there_Å": 0.19, "in_the_perfect_film_in_r²SCAN": {"C_Q_MHz": 13.6, "η": 0.4}, "C_Q_MHz": {"r²SCAN": -20.3, "LAK": -20.2, "HSE06": -20.6}, "η": {"r²SCAN": 0.93, "LAK": 0.93, "HSE06": 0.93}}], "other_atoms_within_4_Å": {"columns": "the atom (and its neighbours), its distance from the defect in Å, C_Q in MHz in the perfect film in r²SCAN, the same here in r²SCAN, LAK and HSE06, and η here in r²SCAN", "rows": ["In 10 (5 O and 1 H, was 5 O) 2.19 252 -224 -223 -235 0.80", "O 121 (InGa2) 2.66 3.81 4.69 4.45 4.81 0.28", "O 141 (In3Ga) 2.68 2.84 2.98 2.86 3.07 0.44", "O 179 (Ga3) 2.68 5.61 5.14 4.75 5.35 0.11", "O 98 (InGa2) 2.72 -4.78 -5.30 -5.02 -5.46 0.65", "Ga 68 (5 O) 2.72 13.5 28.2 28.4 28.9 0.88", "O 177 (Ga3) 2.81 4.44 3.78 3.57 3.87 0.72", "O 99 (InGa2) 2.89 5.32 5.22 4.87 5.43 0.42", "O 152 (Ga4) 2.93 -2.84 -2.30 -2.22 -2.37 0.55", "O 159 (InGa2) 2.97 5.03 4.88 4.59 5.04 0.48", "Ga 26 (5 O) 3.11 9.4 7.9 7.7 8.1 0.56", "Ga 38 (6 O) 3.16 -14.3 -14.4 -14.5 -14.9 0.50", "Ga 41 (5 O, was 4 O) 3.50 17.1 18.0 18.2 18.5 0.80", "Ga 50 (5 O, was 4 O) 3.56 20.3 11.4 11.4 11.7 0.67", "O 87 (InGa2) 3.65 -5.40 5.18 4.92 5.33 0.78", "In 11 (6 O) 3.69 -257 235 233 246 0.89", "O 167 (Ga3) 3.70 6.04 5.49 5.06 5.71 0.80", "O 94 (In2Ga2) 3.71 -1.94 -1.75 -1.74 -1.73 0.61"]}, "run_times": ["r²SCAN ground state, with core levels and field gradients, in VASP, 2 runs (180 to 181 atoms): 579 to 735 s each on 16 vCPUs (AMD EPYC, Intel Xeon).", "LAK ground state, with core levels and field gradients, in VASP (181 atoms): 826 s on 16 vCPUs (AMD EPYC).", "HSE06 ground state, with core levels and field gradients, in VASP (181 atoms): 3,264 s on 16 vCPUs (Intel Xeon)."]}